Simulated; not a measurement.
{"step": "RhCp(CO)2* + H* → Rh(CO)2* + CpH*", "abbreviations": {"CpH": "cyclopentadiene, C5H6", "Cp": "cyclopentadienyl, C5H5"}, "face": "MnP-type RhSi(011)", "about": "Part of a network of reactions for the thermal atomic layer deposition of RhSi on itself. The slab was cut from the crystal at rev-vdW-DF2's lattice (a = 5.570, b = 3.107, c = 6.393 Å), and is 7.0 Å thick, with its lowest 50% of atoms held and Si outermost. In rev-vdW-DF2 it had the lowest surface energy of 38 endings of 9 low-index faces that aren't polar, each in its smallest cell, at chemical potentials midway between those of the film's equilibria with its two neighbouring solids. In rev-vdW-DF2's tests of this slab with Cl, CO and an adatom, a finer k-mesh than the energies' moved an energy of adsorption by up to 0.02 eV (1.2%), and more held layers by 0.05 eV (3.8%), where the percentages are of those energies' mean size. The film is taken to be this form of the crystal, though it may grow in another, or be amorphous.", "method": "Plane-wave PAW DFT in our DFT code. rev-vdW-DF2 made the structures and vibrations, from starts that learned potentials proposed, and r²SCAN+rVV10, optB88-vdW and RPBE are single points on those structures. optB88-vdW is close kin to rev-vdW-DF2, so their agreement shows little, and RPBE has no dispersion, so it binds large fragments too weakly. A star marks what is adsorbed. Each fragment is alone in its cell on a clean face, where a film that grows is crowded and rough. Energies are electronic, with no zero-point energy unless they say so. The slab is Rh48Si48, with its lowest 48 atoms held, in a cell of 1.58 nm² by 25 Å, with a dipole correction. Its k-mesh is 2×2 shifted for structures and 2×2 shifted for energies, which are extrapolated from a Gaussian smearing of 0.2 eV. Each energy had a search for lower electronic states. rev-vdW-DF2's also tested for a magnet, and the other methods have spin only where it found one. Wavenumbers are with the slab held still, so by the reduced mass the stretch of a bond to one of its atoms is too low, by up to about half where that atom is much the lighter. Reactants and products are each at their lowest found, and apart, from runs that aren't among those timed here. For a metal complex that any cycle doses, a whole silane, H2, O2, O3 and N2O, that is only among the forms in which it lands from the gas. Atoms count as bonded within 1.22 times the sum of their covalent radii plus 0.1 Å, and hollows of different stacking aren't told apart.", "search": "The learned potential PET-MAD began 64 scans, and refined the lowest. Another learned potential climbed from 32 copies of the lowest tops. DFT tried 3 of the lowest paths, and a lower one may exist. Moves between sites and conformers are taken to be faster than the step. One calculator jumped between all these structures, which is the likely cause of any warning on its trajectory's energy.", "known_errors": ["Against 15 barriers of small molecules on Ru, Rh, Ir and NiAl, derived from measurements (three are those of functionals that match molecular beams, one of them RPBE), the mean absolute error was 0.41 eV (46% of the mean size) in rev-vdW-DF2, 0.50 (55%) in r²SCAN+rVV10, 0.35 (39%) in optB88-vdW and 0.16 (18%) in RPBE. On average rev-vdW-DF2 put the 7 from the gas 0.56 eV (77%) too low, the 5 splittings on the surface 0.29 eV (31%) too low and the 3 recombinations 0.28 eV (22%) too high. In rev-vdW-DF2, 29 differences between them of over 0.2 eV (0.87 on average) were 58% off, and 86% had the right sign. So rev-vdW-DF2 missed our pass mark (0.2 eV and 25%, with differences under 50% off and 85% right in sign). RPBE met it. Trends between faces are barely tested. No measured case had a halogen, a precursor or a large ligand, or was on Mo or a silicide.", "In all 26 whole reactions that were checked against tabulated enthalpies (of metal halides, carbonyls and RuO₄), all four methods put the way from the gaseous precursor to the film too far uphill, by a mean 1.6 to 1.9 eV a molecule (47% to 57% of the mean size). Their spread doesn't show this error, and how it's shared among the steps is unknown.", "A random 162 steps were searched again on PET-MAD alone, about three times as hard and from another seed. In rev-vdW-DF2 its top was over 0.1 eV lower (about 14% of a typical barrier) in 24, and that much higher in 11. Only 10 of the lower ones were converged saddles that lead to the products, and those were at most 0.5 eV lower.", "As a test of the program alone, VASP made r²SCAN+rVV10 single points on the same structures for 1099 steps of smaller fragments without spin. Its barriers differed from our DFT code's by a mean 0.004 eV (0.6% of their mean size), and by at most 0.03."], "outcome": "On the lowest proposed path DFT couldn't converge this step's saddle, so the barrier is only an estimate, which may be too high or too low. The top is no stationary point: DFT relaxed it with its reacting coordinates held where PET-MAD's path was highest, and with springs on any other bond within the adsorbate that was about to part. An earlier saddle, 0.64 eV lower in rev-vdW-DF2, changes how the reactants are bound, and this top is from a further search that began beyond it. ", "reaction_energy_eV": {"rev-vdW-DF2": -1.43, "r²SCAN+rVV10": -1.47, "optB88-vdW": -1.36, "RPBE": -1.25, "range": "0.22 eV, 16% of their mean size (0.11 eV without RPBE)", "signs": "agree"}, "in_rev-vdW-DF2": {"apart": {"RhCp(CO)2*": "Rh to 2 Rh and 1 Si; C to 1 Rh (×2)", "H*": "H to 1 Si", "Rh(CO)2*": "Rh to 4 Rh and 2 Si", "CpH*": "C to 1 Rh (×2); C to 1 Si (×2)"}, "at_the_top": {"bonds_to_the_slab_Å": {"Rh1–Si(s)": [2.61], "Rh1–Rh(s)": [2.88, 3.0], "C10–Si(s)": [1.93], "C12–Rh(s)": [2.0], "H16–Rh(s)": [1.63]}, "own_bonds_Å": {"Rh1–C2": 2.13, "Rh1–C4": 2.16, "C2–C4": 1.44, "Rh1–C6": 2.19, "C4–C6": 1.43, "Rh1–C8": 2.26, "C6–C8": 1.44, "C2–C10": 1.54, "C8–C10": 1.52, "Rh1–C12": 2.12, "C12–O13": 1.18, "Rh1–C14": 1.93, "C14–O15": 1.15}, "bader_charge_e": -0.81, "bader_charges_e": {"Rh1": 0.37, "C2": -0.12, "C4": -0.07, "C6": -0.07, "C8": -0.09, "C10": -0.55, "C12": 0.81, "O13": -1.12, "C14": 0.95, "O15": -1.12}, "work_function_eV": {"clean": 4.84, "with_it": 4.28}, "d_band_centre_of_the_bonded_atoms_when_clean_eV": -2.07, "largest_move_of_a_slab_atom_Å": 0.33, "structure_Å": "Rh1 0.00 0.00 1.83; C2 0.78 1.92 2.33; H3 1.74 2.27 1.96; C4 0.65 1.14 3.54; H5 1.45 0.75 4.16; C6 -0.74 0.88 3.69; H7 -1.19 0.24 4.45; C8 -1.43 1.56 2.63; H9 -2.51 1.50 2.49; C10 -0.54 2.67 2.08; H11 -0.64 3.60 2.69; C12 1.96 -0.82 1.77; O13 2.71 -0.97 2.67; C14 -0.79 -1.72 2.21; O15 -1.30 -2.63 2.69; H16 -3.12 2.72 0.73; Rh(s) -0.06 0.95 -0.89; Rh(s) 1.96 -1.00 -0.23; Si(s) -1.92 -0.22 0.08; Si(s) -0.66 3.06 0.20; Rh(s) -2.74 1.94 -0.64"}}, "run_times": ["a search for a fragment's poses with the learned potential PET-MAD (111 atoms): 2,179 s on 16 vCPUs (AMD EPYC).", "a search for a step's saddles with the learned potential PET-MAD, 2 runs (112 atoms): 3,751 to 5,516 s each on 16 vCPUs (AMD EPYC).", "rev-vdW-DF2 search for a saddle and its ends in our DFT code, with the learned potential PET-MAD choosing the steps, 2 runs (112 atoms): 2,261 to 7,999 s each on 16 vCPUs (AMD EPYC, Intel Xeon).", "rev-vdW-DF2 relaxation of a slab in our DFT code (96 atoms): 34 s on 16 vCPUs (AMD EPYC).", "rev-vdW-DF2 single point on a slab in our DFT code, with a search for lower electronic states, 3 runs (96 to 112 atoms): 30 to 298 s each on 16 vCPUs (AMD EPYC).", "r²SCAN+rVV10 single point on a slab in our DFT code, with a search for lower electronic states, 2 runs (96 to 112 atoms): 138 to 186 s each on 16 vCPUs (AMD EPYC).", "optB88-vdW single point on a slab in our DFT code, with a search for lower electronic states, 2 runs (96 to 112 atoms): 26 to 87 s each on 16 vCPUs (AMD EPYC).", "RPBE single point on a slab in our DFT code, with a search for lower electronic states, 2 runs (96 to 112 atoms): 19 to 90 s each on 16 vCPUs (AMD EPYC, Intel Xeon).", "searches for saddles and their ends with a learned potential, and not DFT (112 atoms): 26 s on one shared H100.", "rev-vdW-DF2 force constants of an adsorbate by finite differences in our DFT code, 3 runs (112 atoms): 610 to 2,126 s each on 16 vCPUs (AMD EPYC, Intel Xeon)."]}